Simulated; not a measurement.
{"formula": "TcO2F", "space_group": "Imma", "property": "Bader charges", "method": {"name": "r²SCAN, with Bader's analysis of the density", "program": "our DFT code", "known_error": "In our tests on over 100 crystals, our DFT code's and VASP's mean charges of an element differed by 0.01 e in the median, and by about 0.3 e at most, in perchlorates, where our DFT code's match a calculation with all the electrons."}, "notes": ["A Bader charge is not an oxidation state: in a salt it's usually smaller, and in an alloy it also counts how the atoms share the space.", "Our own script averages the atoms' charges, and gives any maximum of the density on a bond between two like atoms of a non-metal or metalloid to those atoms.", "Electrons between the atoms, as in an electride, count as an atom's unless the density has a maximum there."], "values": {"mean_charges_e": {"Tc": 2.45, "O": -0.88, "F": -0.69}, "mean_basin_volumes_Å3": {"Tc": 9.8, "O": 14.2, "F": 14.1}}, "structure": {"cell": {"a": 5.46, "b": 7.385, "c": 5.459}, "sites": [["Tc", "4e", 0, 0.25, 0.0317], ["O", "4a", 0, 0, 0], ["O", "4c", 0.25, 0.25, 0.25], ["F", "4d", 0.25, 0.25, 0.75]], "relaxed_in": "r²SCAN", "starting_structure": "a calculated one from the Alexandria database"}, "ground_state": {"method": "r²SCAN", "program": "our DFT code", "energy_above_hull_meV_per_atom": 0, "magnetic_order": "none"}, "notes_on_the_results": {"notes": ["The basins leave out 5% of the cell, where the density is under 0.001 electrons per bohr³.", "The remaining notes are on the crystal's structure and ground state.", "The crystal's relaxation began in space group Ima2 with 8 atoms in the primitive cell, and ended within 0.03 Å of the higher symmetry of space group Imma."]}, "run_times": {"this_property": ["Our DFT code, r²SCAN single point with Bader charges (8 atoms, 9×9×9 k-mesh): 53 s on 4 vCPUs (Intel Xeon)."]}}